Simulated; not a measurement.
{"formula": "Ta3Ga7", "space_group": "C2/m", "property": "electric field gradients and quadrupole couplings", "method": {"name": "r²SCAN", "program": "dft", "known_error": "In our tests on 74 crystals, 83 quadrupole couplings of various elements lay typically 10% from the measured ones, and within 25% four times in five, though small ones can be far off."}, "notes": ["The gradients are for atoms at rest. Vzz is the tensor's principal value of largest size. A coupling is the size of eQVzz/h, for the isotope's tabulated quadrupole moment Q (Stone, IAEA, INDC(NDS)-0833, 2021). A site's number counts its element's sites in the structure's order.", "Spin–orbit coupling is left out, which can move the gradients at and beside Ta. In our tests it moved some heavy elements' by next to nothing, and Bi's in Bi₂Se₃ by over half."], "caution": "Some of these results are doubtful; see the notes after them.", "values": {"sites": {"Ta1": {"Vzz_1e21_V_per_m2": 6.19, "asymmetry": 0.83, "isotope": "181Ta", "quadrupole_coupling_size_MHz": 475, "highest_NQR_line_MHz": 94.1}, "Ta2": {"Vzz_1e21_V_per_m2": -6.48, "asymmetry": 0.08, "isotope": "181Ta", "quadrupole_coupling_size_MHz": 497, "highest_NQR_line_MHz": 106}, "Ga1": {"Vzz_1e21_V_per_m2": -8.46, "asymmetry": 0.69, "Vzz_axis": "towards a neighbouring Ta", "isotope": "69Ga", "quadrupole_coupling_size_MHz": 35.0, "highest_NQR_line_MHz": 18.8}, "Ga2": {"Vzz_1e21_V_per_m2": -5.1, "asymmetry": 0.24, "Vzz_axis": "at 76° to its shortest bond (to Ga)", "isotope": "69Ga", "quadrupole_coupling_size_MHz": 21.1, "highest_NQR_line_MHz": 10.7}, "Ga3": {"Vzz_1e21_V_per_m2": 5.86, "asymmetry": 0.62, "Vzz_axis": "at 45° to its shortest bond (to Ga)", "isotope": "69Ga", "quadrupole_coupling_size_MHz": 24.2, "highest_NQR_line_MHz": 12.9}, "Ga4": {"Vzz_1e21_V_per_m2": 12.1, "asymmetry": 0.01, "Vzz_axis": "at 89° to its shortest bond (to Ta)", "isotope": "69Ga", "quadrupole_coupling_size_MHz": 50.1, "highest_NQR_line_MHz": 25.1}}}, "structure": {"cell": {"a": 14.435, "b": 3.791, "c": 5.817, "beta": 96.85}, "sites": [["Ta", "2a", 0, 0, 0], ["Ta", "4i", 0.1899, 0, 0.6149], ["Ga", "2c", 0, 0, 0.5], ["Ga", "4i", 0.205, 0, 0.1048], ["Ga", "4i", 0.392, 0, 0.7016], ["Ga", "4i", 0.4083, 0, 0.2053]], "relaxed_in": "r²SCAN", "starting_structure": "a calculated one from the Alexandria database"}, "ground_state": {"method": "r²SCAN", "program": "dft", "energy_above_hull_meV_per_atom": 112, "magnetic_order": "none"}, "notes_on_the_results": {"notes": ["By Löwdin's projections, Ga1's p orbital along the axis of Vzz holds 0.82 electrons, and the two across it 0.68 each on average; Ga3's p orbital along the axis of Vzz holds 0.64 electrons, and the two across it 0.78 each on average; Ga4's p orbital along the axis of Vzz holds 0.55 electrons, and the two across it 0.77 each on average. These counts move charge from anions to cations, so they compare only between sites with like neighbours, and to about 0.03 electron. In our tests such counts followed large changes of a gradient, but not always those of about 10%.", "At Ta1 and Ta2, a coarser mesh of k-points may change the gradient by up to a quarter, or by 0.04 × 10²¹ V/m² where it is small.", "Where the asymmetry is near 1, Vzz's sign and axis say little."]}, "run_times": {"this_property": ["r²SCAN single point with electric field gradients, 2 runs (10 atoms): 27 s (1,296 k-points) and 79 s (2,688 k-points) on 16 vCPUs (Intel Xeon).", "r²SCAN single point (10 atoms, 588 k-points): 15 s on 16 vCPUs (AMD EPYC).", "Together these used 32 vCPU-minutes."]}}